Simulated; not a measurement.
{"film": "amorphous In–Ga oxide (In:Ga = 1:1)", "defect": "one added H", "method": "Plane-wave PAW DFT in VASP 6.6.1, with the potentials In_d, Ga_d_GW, Zn, O and H, at 450 eV, in a periodic amorphous cell of about 72 metal atoms, made self-consistent at the one k-point (¼, ¼, ¼). Each run begins with a rough one in PBEsol, which in a charged cell gives a BRMIX warning, as it starts from neutral atoms. Every run is a single point at a structure that r²SCAN relaxed in our DFT code, in a cell that a learned potential had quenched. A defect's structure is a minimum from a search about one site. It needn't be the lowest there, nor its charge the stable one. The cell has one defect for about 100 O, and a uniform background cancels any charge. Its O are matched to the perfect film's by the least movement, which also names any vacant site, and a distance from the defect is from the nearest of that site and its H. r²SCAN and LAK are meta-GGAs, and HSE06 is a screened hybrid. A quadrupole coupling, as NMR sees it, is C_Q = eQV_zz/h, where V_zz is the largest principal value in size of the electric field gradient at the nucleus, with the atoms at rest and no spin. η is that tensor's asymmetry, from 0 to 1, and near 1 the sign of C_Q means little. Q is 2.85783 for ²H, −25.58 for ¹⁷O, 772 for ¹¹⁵In, 107 for ⁷¹Ga and 122 for ⁶⁷Zn, in mb (Pyykkö, Mol. Phys. 116, 1328, 2018), the last good to 8%. The cores are frozen, so their polarisation is left out. The atoms described are any H, any hydroxyl's O, the nearest metal to any H on metal and, where electrons are trapped, the nearby metal or pair of metals whose spheres gain most s electrons in r²SCAN. Beside an H, those must also match the metals that hold the electrons in our DFT code. If that leaves no O or no metal, the most changed one is added, which is that within 4 Å whose 1s level the defect moves most, up or down. In, Ga and Zn count as bonded to O within 2.65, 2.35 and 2.5 Å, and to H within 2.45, 2.2 and 2.25, and H to O within 1.3.", "film's_making": "The film is modelled by 8 cubic, periodic and stoichiometric cells of 180 atoms, with no surface and no hydrogen of their own. A learned potential cooled each from a melt, at 10 K/ps from 1,900 to 700 K, at no pressure. r²SCAN relaxed the cells to zero pressure, though a cube keeps a shear stress of about 1 GPa, and aged them: it put a vacancy (neutral, and +2) or a proton at each O, or a hydride beside each metal atom, relaxed, undid that and relaxed again, and kept any form that was over 0.04 eV lower with no O–O or metal–metal bond. A wider search can still find lower ones. A sputtered or ALD film isn't made so, and its structure may differ.", "known_errors": "Against PySCF's r²SCAN with all electrons in 11 small molecules, the gradients at In, Ga and Zn were on average 10 to 12% too small with the usual potentials, and 2 to 4% with semicore ones, which free the next s and p shells. With either they were about 4% too small at O, and 3% too large at H. In four cells of amorphous InGaZnO₄, semicore potentials raised In's by 10%, Ga's by 9% and Zn's by 4%. No value here is corrected for that. In five defects' cells with the usual potentials, a cutoff of 600 eV or four k-points moved an element's in r²SCAN by under 1% on average. No larger cell was tried, and no second code has repeated a film.", "lab_check": "Against seven measured couplings of Zn, Ga and O in crystalline oxides and hydroxides, r²SCAN's median miss was 20%, which misses our bar of 15%, LAK's 20% and HSE06's 18%. r²SCAN's were 20 to 26% too small at three Ga, 43% at the one Zn, and up to 17% too large at three O. With semicore potentials, which we tried afterwards, its median miss was 18%. We found none at In or H, or in a film.", "series": "Quadrupole couplings: added H atoms in amorphous In–Ga oxide (In:Ga = 1:1)", "cell": {"name": "cell 8, site 135", "atoms_with_no_defect": "In36 Ga36 O108", "side_Å": 13.16, "film's_density_g/cm³": 6.02}, "charge": "−1", "hydrogen_is": "a hydroxyl", "atoms_within_4_Å_of_the_defect_or_described_below,_by_their_numbers_in_this_cell,_xyz_in_Å": "H 180: 0.00 0.00 0.00; O 167: -0.25 -0.30 -0.89; O 135: -0.02 -1.89 1.22; O 99: 0.16 1.98 1.34; Ga 64: -1.05 1.27 -2.00; In 11: -1.73 -1.96 0.04; In 32: 1.95 0.00 -1.78; O 115: 2.52 0.86 0.11; O 128: 0.84 1.87 -1.94; O 144: -2.81 -0.49 1.12; Ga 63: 1.56 -2.63 0.63; O 124: 2.50 -1.77 -0.75; In 26: 1.60 2.72 -0.01; O 106: -1.65 2.58 -0.89; Ga 49: -1.54 2.65 0.89; O 118: -0.66 0.07 3.37; Ga 59: 0.53 1.45 3.08; Ga 50: -0.07 -1.67 3.06; O 168: -0.79 -3.36 -1.35; O 170: 0.98 -0.78 -3.49; In 15: 3.43 -0.39 1.43; O 146: 2.46 -2.10 2.10; O 100: -3.18 -1.64 -1.48; Ga 62: -3.03 -0.01 -2.43; In 8: -0.32 -2.38 -3.18", "about_this_form": ["In r²SCAN this form's highest filled level lies over the conduction edge or within 0.3 eV of it, so in a larger cell the band may take its electrons.", "Its H is bonded as at charge +1, and metals nearby trap the two further electrons. Except in Ga-rich films with no In, such forms nearly always lie over their site's form at +1 in HSE06, even with the Fermi level at the conduction edge.", "The film doesn't go back once this defect is undone, so its changes include a lasting rearrangement."], "nuclei": [{"nucleus": "²H of atom 180", "is": "a hydroxyl's H", "neighbours_(and_how_many_O_each_metal_has)": "nearest O at 0.973 and 2.25 Å; its O has Ga at 2.09 Å (4 O), In at 2.40 Å (6 O), In at 2.40 Å (6 O)", "C_Q_MHz": {"r²SCAN": 0.28, "LAK": 0.28, "HSE06": 0.282}, "η": {"r²SCAN": 0.03, "LAK": 0.03, "HSE06": 0.03}}, {"nucleus": "¹⁷O of atom 167", "is": "a hydroxyl's O", "neighbours_(and_how_many_O_each_metal_has)": "Ga at 2.09 Å (4 O), In at 2.40 Å (6 O), In at 2.40 Å (6 O); H at 0.973 Å", "from_the_defect_Å": 0.97, "in_the_perfect_film": "Ga at 1.83 Å (4 O), Ga at 1.89 Å (4 O), In at 2.31 Å (6 O)", "moved_from_there_Å": 1.64, "in_the_perfect_film_in_r²SCAN": {"C_Q_MHz": 4.05, "η": 0.39}, "C_Q_MHz": {"r²SCAN": -6.14, "LAK": -6.51, "HSE06": -6.12}, "η": {"r²SCAN": 0.15, "LAK": 0.13, "HSE06": 0.21}}, {"nucleus": "⁷¹Ga of atom 62", "is": "a metal with a share of the trapped electrons", "neighbours": "O at 1.87, 1.89 and 1.89 Å; nearest metal Ga at 2.40 Å", "from_the_defect_Å": 3.89, "in_the_perfect_film": "O at 1.83, 1.83, 1.84 and 1.89 Å; nearest metal Ga at 2.93 Å", "moved_from_there_Å": 0.42, "s_electrons_gained_in_r²SCAN": 0.11, "in_the_perfect_film_in_r²SCAN": {"C_Q_MHz": -16.0, "η": 0.91}, "C_Q_MHz": {"r²SCAN": -19.2, "LAK": -21.1, "HSE06": -21.0}, "η": {"r²SCAN": 0.89, "LAK": 0.82, "HSE06": 0.84}}, {"nucleus": "⁷¹Ga of atom 64", "is": "a metal with a share of the trapped electrons", "neighbours": "O at 1.82, 1.99, 2.01 and 2.09 Å; nearest metal Ga at 2.40 Å", "from_the_defect_Å": 2.59, "in_the_perfect_film": "O at 1.77, 1.83, 1.88 and 1.88 Å; nearest metal Ga at 2.93 Å", "moved_from_there_Å": 0.18, "s_electrons_gained_in_r²SCAN": 0.05, "in_the_perfect_film_in_r²SCAN": {"C_Q_MHz": 17.4, "η": 0.92}, "C_Q_MHz": {"r²SCAN": -22.8, "LAK": -24.5, "HSE06": -24.5}, "η": {"r²SCAN": 0.34, "LAK": 0.32, "HSE06": 0.33}}], "other_atoms_within_4_Å": {"columns": "the atom (and its neighbours), its distance from the defect in Å, C_Q in MHz in the perfect film in r²SCAN, the same here in r²SCAN, LAK and HSE06, and η here in r²SCAN", "rows": ["O 135 (InGa2) 2.25 4.51 5.36 5.03 5.60 0.44", "O 99 (InGa2) 2.40 5.81 5.22 4.87 5.43 0.19", "In 11 (6 O, was 5 O) 2.61 267 188 187 197 0.53", "In 32 (6 O, was 5 O) 2.64 137 120 120 124 0.81", "O 115 (In3) 2.67 5.27 5.34 4.88 5.64 0.86", "O 128 (In2Ga2) 2.82 2.25 2.08 1.98 2.14 0.54", "O 144 (In2Ga) 3.07 5.48 5.38 4.95 5.66 0.07", "Ga 63 (4 O) 3.12 -17.5 18.5 18.5 19.1 0.86", "O 124 (In2Ga) 3.15 3.62 3.27 3.00 3.48 0.68", "In 26 (5 O) 3.15 241 224 221 235 0.85", "O 106 (Ga2) 3.19 -5.49 -4.76 -4.48 -4.97 0.70", "Ga 49 (4 O) 3.19 -17.7 -20.5 -20.6 -21.7 0.55", "O 118 (InGa2) 3.43 5.75 5.60 5.18 5.84 0.49", "Ga 59 (4 O) 3.45 -14.2 -11.9 -11.8 -12.3 0.88", "Ga 50 (4 O, was 5 O) 3.49 -20.2 -21.5 -21.6 -22.2 0.58", "O 168 (In2Ga) 3.70 4.54 4.45 4.19 4.64 0.38", "O 170 (In2Ga) 3.71 6.29 5.87 5.54 6.12 0.17", "In 15 (6 O, was 5 O) 3.73 317 386 383 406 0.72", "O 146 (In2Ga, was InGa2) 3.86 3.46 5.66 5.36 5.87 0.26", "O 100 (In2Ga) 3.88 4.15 4.42 4.17 4.59 0.31", "In 8 (5 O, was 6 O) 3.99 -205 292 288 306 0.56"]}, "run_times": ["r²SCAN ground state, with core levels and field gradients, in VASP, 2 runs (180 to 181 atoms): 656 to 702 s each on 16 vCPUs (AMD EPYC, Intel Xeon).", "LAK ground state, with core levels and field gradients, in VASP (181 atoms): 1,246 s on 16 vCPUs (Intel Xeon).", "HSE06 ground state, with core levels and field gradients, in VASP (181 atoms): 2,382 s on 16 vCPUs (AMD EPYC)."]}